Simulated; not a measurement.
{"series": "Wet etching by water, with 3 further water molecules: Si–H, with OH or GeH₃ on the centre", "what_changes": "the number of GeH₃ groups on the centre", "about": "These values are gathered from the members' own records, and the series may have further members that aren't given here. A pair of members is compared in the methods that have both. The methods disagree on it if two put it in opposite orders, each by more than any stated margin, and it's otherwise too close to tell if one is within that margin. Signs are counted likewise. A percentage is null where the mean size is within the margin. Agreement between methods doesn't show that they're right.", "quantities": [{"quantity": "the free-energy barrier at 25 °C, in kJ/mol, as the largest rise from the separate reactants, their complex or an intermediate", "methods_and_checks": ["Each cluster is a free molecule, whose name gives the bond that breaks after a dash, or as atoms 1 and 2 of its SMILES, and one step's rate isn't a film's etch rate. The functionals' values are def2-TZVPD single points by PySCF 2.15.1, in SMD water unless another continuum is named, on B3LYP-D4's structures, which a learned potential proposed, and with B3LYP-D4's vibrations. Any CCSD(T) is Psi4 1.11's DLPNO, with MP2's correction to the basis limit and ωB97M-V's solvation. The separate reactants are the cluster alone, and the etchant with its waters, each at 1 mol/L but for water, which is pure. Every method's barrier is along the path whose top is the lowest found by ωB97M-V, though it may start from a minimum beside that path, and every method's highest free energy is on that same path, which needn't be the lowest by the other methods. These calculations missed their check against measurements. ωB97M-V's barriers are 13 kJ/mol (17%) off on average for molecules in water, and order 49 of 53 clearly different pairs rightly, but its differences are about as far off as the measured ones are large. Against films' etch rates it's 27 kJ/mol (30%) off for Si, Ge and their compounds, and 44 (54%) too low for metals' oxides. It orders only 24 of 35 clear pairs of films rightly, and wrongly makes nitride faster than silica in dilute HF, and Ge slower than Si in H₂O₂."], "members": [{"member": "Si(OH)₃–H", "note": "Associative.", "ωB97M-V": 105.9, "PBE0-D3(BJ)": 94.7, "r²SCAN-D4": 80.7, "LC-ωPBE-D3(BJ)": 105.9, "CCSD(T)": 114.4, "ωB97M-V in C-PCM": 109.5}, {"member": "Si(GeH₃)(OH)₂–H", "note": "Associative.", "ωB97M-V": 100.7, "PBE0-D3(BJ)": 87.9, "r²SCAN-D4": 74.2, "LC-ωPBE-D3(BJ)": 101.3, "ωB97M-V in C-PCM": 102.1}, {"member": "Si(GeH₃)₂(OH)–H", "note": "Associative.", "ωB97M-V": 103.0, "PBE0-D3(BJ)": 92.1, "r²SCAN-D4": 81.9, "LC-ωPBE-D3(BJ)": 103.1, "ωB97M-V in C-PCM": 108.9}, {"member": "Si(GeH₃)₃–H", "note": "Associative.", "ωB97M-V": 144.3, "PBE0-D3(BJ)": 130.5, "r²SCAN-D4": 119.6, "LC-ωPBE-D3(BJ)": 145.9, "ωB97M-V in C-PCM": 151.4}], "agreement": {"margin": 4.0, "all methods": {"on_each_member's_sign": {"agree": 4, "disagree": 0}, "on_each_pair's_order": {"agree": 4, "disagree": 0, "too_close_to_tell": 2}}, "PBE0-D3(BJ) against ωB97M-V": {"on_each_member's_sign": {"agree": 4, "disagree": 0}, "on_each_pair's_order": {"agree": 4, "disagree": 0, "too_close_to_tell": 2}, "mean_difference": -12.2, "mean_absolute_difference_as_percent_of_the_mean_size": 10.7, "mean_absolute_difference_in_changes_between_members_as_percent_of_their_mean_size": 7.7}, "r²SCAN-D4 against ωB97M-V": {"on_each_member's_sign": {"agree": 4, "disagree": 0}, "on_each_pair's_order": {"agree": 4, "disagree": 0, "too_close_to_tell": 2}, "mean_difference": -24.4, "mean_absolute_difference_as_percent_of_the_mean_size": 21.5, "mean_absolute_difference_in_changes_between_members_as_percent_of_their_mean_size": 12.5}, "LC-ωPBE-D3(BJ) against ωB97M-V": {"on_each_member's_sign": {"agree": 4, "disagree": 0}, "on_each_pair's_order": {"agree": 4, "disagree": 0, "too_close_to_tell": 2}, "mean_difference": 0.575, "mean_absolute_difference_as_percent_of_the_mean_size": 0.5, "mean_absolute_difference_in_changes_between_members_as_percent_of_their_mean_size": 4.0}, "ωB97M-V in C-PCM against ωB97M-V": {"on_each_member's_sign": {"agree": 4, "disagree": 0}, "on_each_pair's_order": {"agree": 4, "disagree": 0, "too_close_to_tell": 2}, "mean_difference": 4.5, "mean_absolute_difference_as_percent_of_the_mean_size": 4.0, "mean_absolute_difference_in_changes_between_members_as_percent_of_their_mean_size": 14.5}}}, {"quantity": "the path's highest free energy above the separate reactants at 25 °C, in kJ/mol", "methods_and_checks": ["Each cluster is a free molecule, whose name gives the bond that breaks after a dash, or as atoms 1 and 2 of its SMILES, and one step's rate isn't a film's etch rate. The functionals' values are def2-TZVPD single points by PySCF 2.15.1, in SMD water unless another continuum is named, on B3LYP-D4's structures, which a learned potential proposed, and with B3LYP-D4's vibrations. Any CCSD(T) is Psi4 1.11's DLPNO, with MP2's correction to the basis limit and ωB97M-V's solvation. The separate reactants are the cluster alone, and the etchant with its waters, each at 1 mol/L but for water, which is pure. Every method's barrier is along the path whose top is the lowest found by ωB97M-V, though it may start from a minimum beside that path, and every method's highest free energy is on that same path, which needn't be the lowest by the other methods. These calculations missed their check against measurements. ωB97M-V's barriers are 13 kJ/mol (17%) off on average for molecules in water, and order 49 of 53 clearly different pairs rightly, but its differences are about as far off as the measured ones are large. Against films' etch rates it's 27 kJ/mol (30%) off for Si, Ge and their compounds, and 44 (54%) too low for metals' oxides. It orders only 24 of 35 clear pairs of films rightly, and wrongly makes nitride faster than silica in dilute HF, and Ge slower than Si in H₂O₂."], "members": [{"member": "Si(OH)₃–H", "ωB97M-V": 105.9, "PBE0-D3(BJ)": 94.7, "r²SCAN-D4": 80.7, "LC-ωPBE-D3(BJ)": 105.9, "CCSD(T)": 114.4, "ωB97M-V in C-PCM": 109.5}, {"member": "Si(GeH₃)(OH)₂–H", "ωB97M-V": 100.7, "PBE0-D3(BJ)": 87.9, "r²SCAN-D4": 74.2, "LC-ωPBE-D3(BJ)": 101.3, "ωB97M-V in C-PCM": 102.1}, {"member": "Si(GeH₃)₂(OH)–H", "ωB97M-V": 103.0, "PBE0-D3(BJ)": 92.1, "r²SCAN-D4": 81.9, "LC-ωPBE-D3(BJ)": 103.1, "ωB97M-V in C-PCM": 108.9}, {"member": "Si(GeH₃)₃–H", "ωB97M-V": 144.3, "PBE0-D3(BJ)": 130.5, "r²SCAN-D4": 119.6, "LC-ωPBE-D3(BJ)": 145.9, "ωB97M-V in C-PCM": 151.4}], "agreement": {"margin": 4.0, "all methods": {"on_each_member's_sign": {"agree": 4, "disagree": 0}, "on_each_pair's_order": {"agree": 4, "disagree": 0, "too_close_to_tell": 2}}, "PBE0-D3(BJ) against ωB97M-V": {"on_each_member's_sign": {"agree": 4, "disagree": 0}, "on_each_pair's_order": {"agree": 4, "disagree": 0, "too_close_to_tell": 2}, "mean_difference": -12.2, "mean_absolute_difference_as_percent_of_the_mean_size": 10.7, "mean_absolute_difference_in_changes_between_members_as_percent_of_their_mean_size": 7.7}, "r²SCAN-D4 against ωB97M-V": {"on_each_member's_sign": {"agree": 4, "disagree": 0}, "on_each_pair's_order": {"agree": 4, "disagree": 0, "too_close_to_tell": 2}, "mean_difference": -24.4, "mean_absolute_difference_as_percent_of_the_mean_size": 21.5, "mean_absolute_difference_in_changes_between_members_as_percent_of_their_mean_size": 12.5}, "LC-ωPBE-D3(BJ) against ωB97M-V": {"on_each_member's_sign": {"agree": 4, "disagree": 0}, "on_each_pair's_order": {"agree": 4, "disagree": 0, "too_close_to_tell": 2}, "mean_difference": 0.575, "mean_absolute_difference_as_percent_of_the_mean_size": 0.5, "mean_absolute_difference_in_changes_between_members_as_percent_of_their_mean_size": 4.0}, "ωB97M-V in C-PCM against ωB97M-V": {"on_each_member's_sign": {"agree": 4, "disagree": 0}, "on_each_pair's_order": {"agree": 4, "disagree": 0, "too_close_to_tell": 2}, "mean_difference": 4.5, "mean_absolute_difference_as_percent_of_the_mean_size": 4.0, "mean_absolute_difference_in_changes_between_members_as_percent_of_their_mean_size": 14.5}}}, {"quantity": "the free energy of the whole reaction with the neutral reagent, between separate molecules with no explicit water at 25 °C, in kJ/mol", "methods_and_checks": ["Each cluster is a free molecule, whose name gives the bond that breaks after a dash, or as atoms 1 and 2 of its SMILES, and one step's rate isn't a film's etch rate. The functionals' values are def2-TZVPD single points by PySCF 2.15.1, in SMD water unless another continuum is named, on B3LYP-D4's structures, which a learned potential proposed, and with B3LYP-D4's vibrations. Any CCSD(T) is Psi4 1.11's DLPNO, with MP2's correction to the basis limit and ωB97M-V's solvation. The separate reactants are the cluster alone, and the etchant with its waters, each at 1 mol/L but for water, which is pure.", "Against eight measured equilibria, ωB97M-V's net reactions are 28 kJ/mol (109%) too favourable for the four in which HF replaces a borate's OH, and 6 (47%) off on average for the rest."], "members": [{"member": "Si(OH)₃–H", "ωB97M-V": -88.4, "PBE0-D3(BJ)": -81.8, "r²SCAN-D4": -95.5, "LC-ωPBE-D3(BJ)": -84.6, "CCSD(T)": -87.6, "ωB97M-V in C-PCM": -95.7}, {"member": "Si(GeH₃)(OH)₂–H", "ωB97M-V": -90.4, "PBE0-D3(BJ)": -83.0, "r²SCAN-D4": -96.7, "LC-ωPBE-D3(BJ)": -85.9, "CCSD(T)": -88.9, "ωB97M-V in C-PCM": -98.1}, {"member": "Si(GeH₃)₂(OH)–H", "ωB97M-V": -76.1, "PBE0-D3(BJ)": -67.1, "r²SCAN-D4": -79.2, "LC-ωPBE-D3(BJ)": -71.8, "CCSD(T)": -73.7, "ωB97M-V in C-PCM": -83.6}, {"member": "Si(GeH₃)₃–H", "ωB97M-V": -39.4, "PBE0-D3(BJ)": -31.9, "r²SCAN-D4": -43.9, "LC-ωPBE-D3(BJ)": -35.0, "CCSD(T)": -37.6, "ωB97M-V in C-PCM": -46.9}], "agreement": {"margin": 4.0, "all methods": {"on_each_member's_sign": {"agree": 4, "disagree": 0}, "on_each_pair's_order": {"agree": 5, "disagree": 0, "too_close_to_tell": 1}}, "PBE0-D3(BJ) against ωB97M-V": {"on_each_member's_sign": {"agree": 4, "disagree": 0}, "on_each_pair's_order": {"agree": 5, "disagree": 0, "too_close_to_tell": 1}, "mean_difference": 7.63, "mean_absolute_difference_as_percent_of_the_mean_size": 10.4, "mean_absolute_difference_in_changes_between_members_as_percent_of_their_mean_size": 4.4}, "r²SCAN-D4 against ωB97M-V": {"on_each_member's_sign": {"agree": 4, "disagree": 0}, "on_each_pair's_order": {"agree": 5, "disagree": 0, "too_close_to_tell": 1}, "mean_difference": -5.25, "mean_absolute_difference_as_percent_of_the_mean_size": 7.1, "mean_absolute_difference_in_changes_between_members_as_percent_of_their_mean_size": 8.3}, "LC-ωPBE-D3(BJ) against ωB97M-V": {"on_each_member's_sign": {"agree": 4, "disagree": 0}, "on_each_pair's_order": {"agree": 5, "disagree": 0, "too_close_to_tell": 1}, "mean_difference": 4.25, "mean_absolute_difference_as_percent_of_the_mean_size": 5.8, "mean_absolute_difference_in_changes_between_members_as_percent_of_their_mean_size": 1.3}, "CCSD(T) against ωB97M-V": {"on_each_member's_sign": {"agree": 4, "disagree": 0}, "on_each_pair's_order": {"agree": 5, "disagree": 0, "too_close_to_tell": 1}, "mean_difference": 1.62, "mean_absolute_difference_as_percent_of_the_mean_size": 2.2, "mean_absolute_difference_in_changes_between_members_as_percent_of_their_mean_size": 3.1}, "ωB97M-V in C-PCM against ωB97M-V": {"on_each_member's_sign": {"agree": 4, "disagree": 0}, "on_each_pair's_order": {"agree": 5, "disagree": 0, "too_close_to_tell": 1}, "mean_difference": -7.5, "mean_absolute_difference_as_percent_of_the_mean_size": 10.2, "mean_absolute_difference_in_changes_between_members_as_percent_of_their_mean_size": 0.7}}}]}